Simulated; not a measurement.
{"title": "A matched pair for the selective deposition of P-doped Si: PH₃, with no inhibitor, on bare Ge and on SiO₂", "precursor": "PH₃ [phosphine]", "series": ["Selective deposition: PH₃ [phosphine], with no inhibitor, on two surfaces. The first is each member in turn, and the second is amorphous SiO₂ with 4.1 OH per nm²", "Selective deposition: each precursor, with no inhibitor, on two surfaces. The first is bare Ge(100), with buckled dimers (p(2×2)), and the second is amorphous SiO₂ with 4.1 OH per nm²"], "method": "Plane-wave PAW DFT, on periodic slabs. Learned potentials quenched any glass and proposed the poses and paths, and r²SCAN+rVV10 refined the lowest, so it gives the structures, bond lengths and charges. The other functionals' energies are single points on those structures, with hybrids only where the slab has a gap. A lower pose or path may exist, and only a few sorts of first reaction were searched.", "known_errors": "Such calculations failed our test of whether they predict a measured selectivity. A kinetic rule, which we fixed beforehand, turned their energies into a call of growth on one surface, on the other, or with no selectivity. It was right for 22 of 50 published cases (44%), where always saying “no selectivity” is right for 25. Of the 25 selective cases it got 6 and had 3 backwards, and it called 9 of the other 25 selective. Where all the functionals agreed it was right for 19 of 38. On 24 further cases it got 11, as does that same guess. This tests the slabs, the energies and that rule together, and says nothing of any one energy's accuracy. The simpler comparisons of rates that are given here weren't tested themselves, and neither they nor the methods' agreement should be read as a forecast of whether or where a film grows. Each surface is one small, ideal patch, which is taken to stay as it is. A rate is that of the most reactive site that was found, however scarce, so a face with few such sites can seem as reactive as one with many. Steps, grain boundaries, dirt, later reactions, the precursor's decomposition in the gas and the growth of nuclei are left out, so a ratio of first steps' rates isn't a film's selectivity. This method's transition states missed our check against measurements: r²SCAN+rVV10 put 18 of 19, mostly of small molecules on silicon and metals, lower against the gas than experiments do, and was off by 0.38 eV on average (76% of their mean size, or 3.7 decades in a rate at 250 °C), and rev-vdW-DF2 by 0.30 eV (59%). A second check judged r²SCAN+rVV10's mean errors by pass marks that we fixed beforehand. Its measurements are mostly of small molecules, and its desorptions mostly of weakly bound ones, near 200 K. The 55 free-energy barriers to desorption from metals were 22% off, mostly too high, which passes, but is no better than guessing one value for all (rev-vdW-DF2 was 30% off, mostly too low, and misses). Without Au and Ag r²SCAN+rVV10's error is 32%, which would miss. The 31 on bare oxides and graphite were 18% off, which passes (rev-vdW-DF2 was 29% off, and misses). The 20 prefactors of desorption were 1.5 decades off, mostly too high, which only just passes, but is no better than guessing one value for all. The 16 free-energy barriers to a first reaction on metals were 26% off, mostly too low, which misses (rev-vdW-DF2 was 26% off, mostly too low, and misses). The 14 free-energy barriers to a layer's decomposition on metals were 51% off, mostly too high, which misses, and is no better than guessing one value for all (rev-vdW-DF2 was 50% off, and misses). The worst was four times too high, in a perfect layer that left its fragments no free site, and 3 more layers gave no value. The 10 chances that a precursor reacts at a collision were 4.2 decades off, too high in 8, which misses, and is no better than guessing one value for all (rev-vdW-DF2 was 4.0 decades off, too high in 8, and misses). About half of those references are our estimates from the dose that saturates a face, whereas the calculation is for its best site. The 12 chances that H₂ or CH₄ reacts at a collision with a metal were 1.6 decades off, too high in 12, which passes (rev-vdW-DF2 was 1.0 decades off, too high in 10, and passes). The 43 full layers' densities were 27% off, which misses. On metals the outcome was right for 42 of 43 molecules that react on heating, and 18 of 27 that leave whole, which misses. Another 5 of its slowest cases hadn't ended. No rate was checked for a precursor of Mo, Ru or Hf, on a native oxide, or for any precursor on a layer. The SiO₂ slab isn't in its lowest form. The values here count from the slab as it was prepared, unless they say otherwise.", "definitions": "Energies are electronic ones, in eV, with no zero-point term. A binding energy, a top and a reaction energy count from the surface and the molecule apart, and are negative where they lie lower. A reaction's top is its highest saddle, or what stands in for one, and its products may lie higher still. Its barrier is that top above the whole molecule's bound state, as it's given. No barrier was searched between that state and the gas or a path's start, so the desorption barrier is taken as the binding's size. A reaction's values are those of the site where its path was followed, and its product may lie lower at another. A table of the fastest reaction's rates takes each method's own fastest at each temperature. A star marks what is bound to the surface, and ·H a molecule or ligand that has taken up a hydrogen.", "rates": {"about": "Rates are by transition-state theory, from each named method's energies on r²SCAN+rVV10's structures, with a value for each temperature. The spread is the range of the methods' logarithms. rev-vdW-DF2 and optB88-vdW are close kin, so their agreement shows little. Gases are ideal, with their translation, rigid rotation, symmetry number and spin. Calculated vibrations are r²SCAN+rVV10's harmonic ones, of the whole molecule and of the surface's light atoms that it engages. A small imaginary one counts as real, and any under 50 cm⁻¹ is raised to that. Every site is taken to cover 0.2 nm², to match the calculated one, to ignore its neighbours and to trap each molecule that strikes it while it's empty. Desorption follows from that by detailed balance. “At once” marks a constant over kT/h, about 10¹³ s⁻¹, where this theory fails and no spread is given. A reaction's rate is how fast an unreacted site is converted for good, if that were its only reaction. A product can fall back until its by-product leaves, or until a further step uses it up, which is assumed to take a second. Only the time that a site spends unreacted is counted, so a rate can exceed that step's. The rate includes the wait for a molecule, so it can't exceed the collisions, and methods that all reach that limit may still differ on the barrier. Tunnelling, other conformers and a weakly bound molecule's free gliding are left out, so the spread isn't the whole error. These are single steps on an ideal face, and not rates of growth.", "celsius": [400, 500, 600], "pressures_Pa": {"precursor": 10}}, "surfaces": {"bare Ge": {"is": "bare Ge(100), with buckled dimers (p(2×2))", "note": "The p(2×2) buckling stands in for the real face's closely related c(4×2).", "slab's_band_edges_from_the_vacuum_eV": {"r²SCAN+rVV10": {"highest_filled": -5.0, "lowest_empty": -4.58}, "HSE06-D3(BJ)": {"highest_filled": -5.1, "lowest_empty": -4.34}}}, "SiO₂": {"is": "amorphous SiO₂ with 4.1 OH per nm²", "note": "This is one patch of 1.5 nm² of one glass, whose sites differ from each other and from other patches'. It has strained small rings, and hollows about 5 Å deep.", "slab's_band_edges_from_the_vacuum_eV": {"r²SCAN+rVV10": {"highest_filled": -8.15, "lowest_empty": -1.93}, "HSE06-D3(BJ)": {"highest_filled": -9.09, "lowest_empty": -1.75}}}}, "precursor_on_the_clean_surfaces": {"bare Ge": {"cell": "1.28 nm², 72 atoms before the gas, 2×2 k-points and 510 eV", "doubts": ["Scissions were searched for within a row of dimers. One across the trough between two rows is given only if a pose fell that way, and its top might be lower, as one molecule's was by 0.25 eV."], "whole_molecule": {"held_by": "1 bond between its P and the face's Ge", "shortest_distances_Å": {"its P to the face's Ge": 2.39}, "binding_energy_eV": {"r²SCAN+rVV10": -1.04, "rev-vdW-DF2": -0.82, "optB88-vdW": -0.85, "HSE06-D3(BJ)": -1.13, "spread": "0.31 eV (30%)"}, "vibrations": "calculated", "desorption": {"log10_prefactor_per_second_at_500_C": 14.9, "log10_rate_constant_per_second": {"r²SCAN+rVV10": [8.4, 9.2, 9.9], "rev-vdW-DF2": [10.0, 10.7, 11.1], "optB88-vdW": [9.8, 10.5, 11.0], "HSE06-D3(BJ)": [7.7, 8.7, 9.4], "spread": [2.3, 2.0, 1.7]}}}, "fastest_reaction_by_r²SCAN+rVV10_at_500_C": {"equation": "PH₃ → PH₂* + H*", "doubts": ["Some of these results are doubtful; see the notes after them."], "sort": "scission of its P–H bond", "lengths_at_its_top_Å": {"P–H, parting": 1.8, "P–Ge, forming": 2.35, "H–Ge, forming": 1.81}, "barrier_eV": {"r²SCAN+rVV10": 0.62, "rev-vdW-DF2": 0.64, "optB88-vdW": 0.68, "HSE06-D3(BJ)": 0.73, "spread": "0.11 eV (18%)"}, "top_eV": {"r²SCAN+rVV10": -0.42, "rev-vdW-DF2": -0.18, "optB88-vdW": -0.16, "HSE06-D3(BJ)": -0.4, "spread": "0.26 eV (62%)"}, "reaction_energy_eV": {"rev-vdW-DF2": -1.03, "optB88-vdW": -1.05, "HSE06-D3(BJ)": -1.39}, "vibrations": "calculated", "log10_prefactor_per_second_at_500_C": 12.4, "notes_on_the_results": {"doubts": ["By r²SCAN+rVV10 at 500 °C its product mostly falls back, so its rate rests on the assumed further step, and would be higher if that is quicker."]}}}, "SiO₂": {"cell": "1.45 nm², 101 atoms before the gas, 1×1 k-points and 540 eV", "whole_molecule": {"held_by": "1 hydrogen bond between its P and the face's H", "shortest_distances_Å": {"its P to the face's H": 2.31}, "bader_charge_of_the_bound_molecule_e": 0.07, "binding_energy_eV": {"r²SCAN+rVV10": -0.48, "rev-vdW-DF2": -0.47, "optB88-vdW": -0.56, "HSE06-D3(BJ)": -0.56, "ωB97M-V": -0.46, "spread": "0.10 eV (21%)"}, "vibrations": "calculated", "desorption": {"log10_prefactor_per_second_at_500_C": 14.3, "log10_rate_constant_per_second": {"r²SCAN+rVV10": [12.0, 12.3, 12.5], "rev-vdW-DF2": [12.1, 12.4, 12.6], "optB88-vdW": [11.4, 11.8, 12.1], "HSE06-D3(BJ)": [11.4, 11.8, 12.1], "ωB97M-V": [12.1, 12.4, 12.6], "spread": [0.7, 0.6, 0.5]}}}, "fastest_reaction_by_r²SCAN+rVV10_at_500_C": {"equation": "O–H* + PH₃ → O–PH₂* + H₂", "sort": "exchange of its H with the face's O–H", "lengths_at_its_top_Å": {"O–H, parting": 1.14, "P–H, parting": 1.73, "H–H, forming": 1.12, "P–O, forming": 1.93}, "barrier_eV": {"r²SCAN+rVV10": 2.99, "rev-vdW-DF2": 2.85, "optB88-vdW": 2.92, "HSE06-D3(BJ)": 3.07, "ωB97M-V": 3.19, "spread": "0.34 eV (11%)"}, "top_eV": {"r²SCAN+rVV10": 2.51, "rev-vdW-DF2": 2.38, "optB88-vdW": 2.36, "HSE06-D3(BJ)": 2.51, "ωB97M-V": 2.73, "spread": "0.37 eV (15%)"}, "reaction_energy_with_the_by_product_in_the_gas_eV": {"r²SCAN+rVV10": 0.12, "rev-vdW-DF2": 0.05, "optB88-vdW": -0.04, "HSE06-D3(BJ)": 0.1, "ωB97M-V": 0.13, "spread": "0.17 eV (142%)"}, "desorption_barrier_of_the_by_product_eV": {"r²SCAN+rVV10": 0.07, "rev-vdW-DF2": 0.06, "optB88-vdW": 0.08, "HSE06-D3(BJ)": 0.07, "ωB97M-V": 0.08, "spread": "0.02 eV"}, "vibrations": "calculated", "log10_prefactor_per_second_at_500_C": 11.0}, "other_reactions": [{"equation": "PH₃ → PH₂* + H*, with the H going to the face's O, opening one of the face's Si–O bonds", "r²SCAN+rVV10": {"top_eV": 1.92, "reaction_energy_eV": 0.66}, "notes_on_the_results": {"doubts": ["At 500 °C its product mostly falls back."]}}]}}, "comparison": {"about": "These are calculated steps on ideal slabs, and no forecast of whether or where a film grows, even where the methods agree. A rule that we built on such steps called 22 of 50 published cases of selective deposition rightly (44%), where always saying “no selectivity” gets 25. What follows comes from the same states as the rates above. The precursor's uptake is how often an empty site gains it for at least a second. Where the bound molecule stays that long, every collision is assumed to count, less any that a calculated saddle before that state turns back. Otherwise it's the collisions times the chance of its likeliest reaction that leaves its central atom there. It has a range where a product can fall back or carry that atom off, or where the whole molecule, if it ignored its neighbours, would fill most sites but leaves within a second, as the further step that uses that state up takes a second or no time. Where r²SCAN+rVV10 has a by-product leave within that second, its calculated exit is the further step, and gives no range.", "log10_of_the_precursor's_uptake_on_bare Ge_over_that_on_SiO₂": {"r²SCAN+rVV10": ["11.9 to 21.2", "8.8 to 19.3", "6.3 to 17.2"], "rev-vdW-DF2": ["8.9 to 19.5", "6.1 to 17.1", "3.9 to 15.2"], "optB88-vdW": ["9.2 to 19.2", "6.4 to 16.8", "4.2 to 15.0"], "HSE06-D3(BJ)": ["11.5 to 20.7", "8.4 to 19.2", "6.0 to 17.1"], "spread": [3.0, 2.7]}, "at_500_C": "By r²SCAN+rVV10, on bare Ge the precursor is taken up by reacting (PH₃ → PH₂* + H*), at about 10^-2 s⁻¹, or at about 10^4 s⁻¹ if that product, which can fall back, is used up at once. On bare Ge that reaction may have an easier way than the one that is given, so the rate may be too low. On SiO₂ the precursor is taken up by reacting (O–H* + PH₃ → O–PH₂* + H₂), at under 10^-10 s⁻¹. Its calculated uptake is at least tenfold faster on bare Ge by all 4 methods."}, "run_times": {"about": "Measured hours of all the calculations that this pair draws on, most of which other records share. A card is a GPU.", "programs": ["dft", "dft", "PET-MAD-S 1.6.0", "simple-dftd3 1.7"], "r²SCAN+rVV10": {"core_hours": 89.06}, "rev-vdW-DF2": {"core_hours": 5.6}, "optB88-vdW": {"core_hours": 8.06}, "HSE06-D3(BJ)": {"core_hours": 31.74}, "ωB97M-V": {"core_hours": 15.4, "card_hours": 0.01}, "searches, and other runs": {"core_hours": 64.51, "card_hours": 0.08}}}